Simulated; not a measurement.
{"formula": "IrS2", "space_group": "Pnma", "property": "point defect", "of": {"defect": "Ir vacancy", "site": ["Ir", "4c", 0.3038, 0.25, 0.0588]}, "method": {"name": "HSE06 supercell at one k-point, with the atoms held where r²SCAN left them after a search in PBEsol, and corrected for its size", "program": "VASP 6.6.1, with our DFT code for the band gap and the permittivities, and pydefect 0.10.1 for the correction", "known_error": "This sort of defect wasn't checked systematically, but donors' levels deeper than 0.1 eV were 0.3 eV from measured ones on average, and anion vacancies' 0.5 eV."}, "notes": ["VASP then ran HSE06 on four of the defect's structures and on the perfect cell, with the atoms held. Those are the states that were stable in r²SCAN or might become so, and the hybrid hasn't tested any other charge. The valence-band top is the perfect cell's highest level, moved by r²SCAN's step from its k-point to the true top, and the gap of 1.1 eV is HSE06's by our DFT code. These values leave out spin–orbit coupling, which hardly changes the ground state's gap.", "Each charge's spin was chosen at a k-point that splits degenerate levels, and in PBEsol unless another came close there, so a higher one may be the true one."], "caution": "Some of these results are doubtful; see the notes after them.", "structure": {"cell": {"a": 19.949, "b": 3.58, "c": 5.655}, "sites": [["Ir", "4c", 0.0773, 0.25, 0.0733], ["Ir", "4c", 0.3038, 0.25, 0.0588], ["S", "4c", 0.1237, 0.25, 0.4531], ["S", "4c", 0.2633, 0.25, 0.6792], ["S", "4c", 0.3591, 0.25, 0.4366], ["S", "4c", 0.4914, 0.25, 0.723]], "relaxed_in": "r²SCAN", "starting_structure": "a measured one from the Crystallography Open Database"}, "values": {"host_band_gap_eV": 1.13, "stable_charges": [0, -1, -2], "further_charges_may_be_stable": true, "transition_levels": [{"charges": "0/-1", "above_valence_band_eV": null, "below_conduction_band_eV": null}, {"charges": "-1/-2", "above_valence_band_eV": 0.95, "below_conduction_band_eV": 0.18}]}, "ground_state": {"method": "r²SCAN", "program": "our DFT code", "energy_above_hull_meV_per_atom": 0, "magnetic_order": "none"}, "notes_on_the_results": {"notes": ["Charges from +3 to −3 were calculated, in a supercell of 96 atoms whose images lie 9.1 Å apart. There, at one mean-value k-point, away from Γ, VASP relaxed 20 defect structures with PBEsol, and then, with r²SCAN, the best at each charge that the defect held. A relaxation stops, often at its first step in the second functional, once it is predicted to gain under 4 meV more in the first or 8 meV in the second, and that gain is counted. One that runs out of steps may have up to 50 meV left. The size correction (after Kumagai and Oba) uses a static permittivity of 14.5 to 18.8 by axis. Of two sites it is on the one that is lowest at a charge of +1, by 0.27 eV in PBEsol. Its other charges were started only there, and on another site its levels may differ.", "As the Fermi level rises through the gap, the defect's charge goes from 0 to −1, then −2. (0/−1) isn't settled: at a charge of 0, a further hole may well be held like the one before it, but this method can't show by how much. (−1/−2) lies 0.95 eV above the valence-band top and 0.18 eV below the conduction-band bottom. It isn't known whether the defect can turn positive.", "Counting from the valence-band top, the study from r²SCAN's energies, in the same gap, has (0/−1) not settled; (−1/−2) at 0.87 eV; (−2/−3) at 1.11 eV.", "At a charge of −1, with two unpaired electrons and 52% of the atoms' spin on two S, its 6 nearest S (at first 2.29 to 2.40 Å away) move by under 0.05 Å on average. At a charge of −2, with one unpaired electron and 55% of the atoms' spin on two S, its 6 nearest S (at first 2.29 to 2.40 Å away) move by under 0.05 Å on average.", "In HSE06 some of the charge is in a band at a charge of 0, so that state is left out.", "That near the conduction-band bottom, and at so high a charge, (−1/−2) may not lie in the gap at all, given the error of the correction for the cell's size.", "These further numbers aren't settled. A state at a charge of 0 isn't counted, since some of the charge is in a band. If it is counted, then by HSE06's own states, at 0, −1, −2 and −3, (0/−1) lies 0.12 eV above the valence-band top. The energy of so spread a hole depends on the cell. At its one k-point, the perfect crystal's highest filled level lies 0.18 eV below the valence-band top, and the hole gains up to 0.08 eV by exchange with itself.", "The study in r²SCAN has this doubt. The charge +1 would be stable if its energy weren't taken to move with the valence-band top from r²SCAN to HSE06. In our runs HSE06 gave about two thirds of such defects a positive charge, so any level near that band may be wrong, and +1 may be stable.", "The study in r²SCAN has these doubts, which the hybrid hasn't tested. Two or more of the vacancy's holes can bond the anions around it in many ways, and the search began from few of those. In our tests on cations' vacancies a wider one lowered some states by over 1 eV, and changed the stable charges of 25 of 38, mostly by adding a positive one low in the gap. So at the charges that hold that many holes the energy may be too high, and a stable charge or a level may be missing or wrong.", "The remaining notes are on the crystal's structure and ground state.", "Only estimates put some other structures of this formula higher, so one may still be lower. They rest partly on stored DFT results in our DFT code's r²SCAN, and partly on a structure that a learned potential relaxed, and DFT didn't.", "At its size, the gap in r²SCAN is typically 20 to 40% too narrow, by our tests, and can be under half the real one."]}, "run_times": {"this_property": ["Our DFT code, r²SCAN single point (24 atoms, 24 k-points): 14 s on 4 vCPUs (AMD EPYC).", "Our DFT code, HSE06 single point with band energies (24 atoms, 42 k-points, bands at 4 k-points): 3.2 min on 32 vCPUs (AMD EPYC).", "Our DFT code, r²SCAN single point with band energies (24 atoms, 80 k-points, bands at 4 k-points): 9 s on 16 vCPUs (AMD EPYC).", "Our DFT code, r²SCAN DFPT Γ-point phonons, permittivity and Born charges with their ground state (24 atoms, 96 k-points, further k-points of its own for the field's response): 4.4 min on 16 vCPUs (AMD EPYC).", "pydefect, finite-size charge corrections, 25 runs: 2 to 4 s each on 4 vCPUs, summing to 73 s.", "Its runs, timed or not, include those on the perfect crystal, and the semilocal search for the defect's structures."]}}